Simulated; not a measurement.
{"formula": "FeCrGeSe4", "space_group": "P4_122", "property": "relaxed structure and formation energy", "method": {"name": "r²SCAN", "program": "dft", "known_error": "On magnetic metals in our tests, it missed measured formation enthalpies by 0.08 eV per atom and volumes by 2% on average. Its competing phases and elements may have used any of our builds. Put on one zero, their energies agreed within 0.13 meV per atom in nine of ten, but about one magnetic run in fifty ended in another state."}, "notes": ["A learned potential took the relaxation's first steps, and DFT finished it. No distortion of lower symmetry was looked for, except any that an order of spins or orbitals brings, so the crystal may be unstable against one.", "The hull is built from a list of measured and predicted phases of these elements, in the same method. Most of those were relaxed by a learned potential and then loosely by DFT, which in a few left the potential's cell as it was.", "In our tests the cohesive energies of 22 transition metals missed by 0.4 eV per atom on average, and a compound carries its elements' errors in proportion.", "The states at the Fermi level are averaged over about 0.1 eV.", "A label such as Se1 counts that element's sites, in the structure's order.", "Our list of phases has no other structure of this formula, so none was compared.", "Without a U, r²SCAN can turn an insulating sulfide or selenide with moments into a metal, as r²SCAN did GaV₄S₈ in our tests, though most such metals had no gap in HSE06 either.", "r²SCAN can give a metal moments that are too large, or that the real one lacks, and can choose the wrong order."], "values": {"formation_energy_eV_per_atom": -0.452, "energy_above_hull_meV_per_atom": 78, "cohesive_energy_eV_per_atom": 3.62, "band_gap_eV": 0.0, "states_at_fermi_level_per_eV_per_atom": 0.17, "unenhanced_sommerfeld_coefficient_mJ_per_K2_per_mol_of_atoms": 0.41, "density_g_per_cm3": 5.45, "volume_Å3_per_atom": 21.59, "magnetic_order": "ferromagnetic", "kind_of_order_is_decided_in_this_method": true, "net_moment_μB_per_formula_unit": 6.16, "dimensions_of_bonding": 3, "is_polar": false, "nearest_neighbours_Å": {"Fe–Se": 2.42, "Cr–Se": 2.53, "Ge–Se": 2.64}, "neighbours": {"Fe": "4 Se (2 at 2.42 and 2 at 2.45 Å) [FeSe₄ tetrahedron]", "Cr": "6 Se (4 at 2.53 and 2 at 2.55 Å) [CrSe₆ octahedron, angles 85 to 93°]", "Ge": "6 Se (2 at 2.64, 2 at 2.65 and 2 at 2.66 Å) [GeSe₆ octahedron, angles 84 to 96°]", "Se1": "1 Fe at 2.45 Å, 2 Cr at 2.53 and 2.55 Å and 1 Ge at 2.64 Å", "Se2": "1 Fe at 2.42 Å, 1 Cr at 2.53 Å and 2 Ge at 2.65 and 2.66 Å"}, "shortest_distances_of_other_pairs_Å": {"Cr–Cr": 3.74, "Cr–Ge": 3.76, "Ge–Ge": 3.81}, "lowest_mixture_of_other_formulas": [{"formula": "CrGeSe3", "space_group": "R-3", "share_of_atoms": 0.595, "formation_energy_eV_per_atom": -0.577, "structure_is_by_analogy": true}, {"formula": "Fe4Se5", "space_group": "P4/n", "share_of_atoms": 0.321, "formation_energy_eV_per_atom": -0.429, "structure_is_from": "our own calculations"}, {"formula": "Cr2Se3", "space_group": "R-3", "share_of_atoms": 0.059, "formation_energy_eV_per_atom": -0.834, "structure_is_from": "the Materials Project"}, {"formula": "Ge", "share_of_atoms": 0.024}], "energy_above_that_mixture_meV_per_atom": 78}, "structure": {"cell": {"a": 7.515, "c": 10.703}, "sites": [["Fe", "4c", 0.2517, 0.2517, 0.375], ["Cr", "4a", 0, 0.2457, 0], ["Ge", "4b", 0.5, 0.2452, 0], ["Se", "8d", 0.0098, 0.2404, 0.7621], ["Se", "8d", 0.2395, 0.482, -0.0017]], "relaxed_in": "r²SCAN", "before_relaxation": {"source": "a calculated one from the Open Quantum Materials Database", "space_group": "P4_122", "cell": {"a": 7.529, "c": 10.653}, "sites": [["Fe", "4c", 0.2497, 0.2497, 0.375], ["Cr", "4a", 0, 0.2457, 0], ["Ge", "4b", 0.5, 0.2478, 0], ["Se", "8d", 0.0099, 0.2399, 0.7613], ["Se", "8d", 0.2373, 0.4832, 0.0009]]}}, "notes_on_the_results": {"notes": ["Through its 4 Se, Fe shares corners with 6 Cr and 6 Ge. Through its 6 Se, Cr shares edges with 2 Cr and 4 Ge, and corners with 6 Fe. Through its 6 Se, Ge shares edges with 4 Cr and 2 Ge, and corners with 6 Fe.", "The formation energy is relative to ferromagnetic bcc Fe, antiferromagnetic bcc Cr, diamond Ge and trigonal Se."]}, "run_times": {"relaxation_and_ground_state": ["The learned potential PET-OMat, first guess at the structure, which DFT may not use (28 atoms): 9 s on 4 vCPUs (AMD EPYC).", "r²SCAN single point, 2 runs (28 atoms): 52 s (64 k-points, light settings) and 1.7 min (3×3×3 k-mesh, spin-polarised) on 4 vCPUs (Intel Xeon).", "r²SCAN single point, 14 runs (spin-polarised): from 24 s (28 atoms, 64 k-points, light settings) to 4.8 min (28 atoms, 192 k-points) on 16 vCPUs, summing to 23 min.", "r²SCAN relaxation, 3 runs (spin-polarised): from 1.9 min (28 atoms, 64 k-points, 5 steps) to 7.5 min (56 atoms, 36 k-points, 7 steps) on 16 vCPUs (Intel Xeon), summing to 12 min.", "r²SCAN single point with band energies, 3 runs (28 atoms, 192 k-points, spin-polarised): from 89 s (bands at 12 k-points) to 4.0 min (bands at 63 k-points) on 16 vCPUs, summing to 7.9 min.", "Together these used 12 vCPU-hours."]}}